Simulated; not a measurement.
{"formula": "C16H24CoKO10", "space_group": "R3", "property": "spin–orbit splittings at the band edges", "method": {"name": "r²SCAN with spin–orbit coupling", "program": "dft", "known_error": "In our tests on 11 semiconductors with no atom heavier than tellurium, r²SCAN's split-off energies were typically 5% under the measured ones (in Carrier and Wei, arXiv:cond-mat/0403409), while its gaps are usually too narrow, and its spin splittings have had only one test against measurement (Sakano et al., arXiv:1205.3005)."}, "notes": ["The bands, and so the gap, were made self-consistent with spin–orbit coupling, with no atom moved.", "Coordinates of k are in the reciprocal axes of the conventional cell.", "The remaining notes are on the crystal's structure and ground state.", "In a crystal of molecules, the gap in r²SCAN+rVV10 was typically 35 to 45% narrower than by G₀W₀ in our tests."], "values": {"r²SCAN_gap_without_the_coupling_eV": 4.62, "r²SCAN_gap_with_the_coupling_eV": 4.58, "valence_top_at": "near k = (0, 0, 0.5)", "conduction_bottom_at": "near k = (0.08, 0.08, 0)", "valence_spin_splitting_meV": 4, "conduction_spin_splitting_meV": 9, "conduction_spin_splitting_coefficient_α_eV_Å": 0.06}, "structure": {"cell": {"a": 13.643, "c": 9.674}, "sites": [["K", "3a", 0, 0, 0.009], ["Co", "3a", 0, 0, 0.4154], ["H", "9b", 0.0143, 0.6571, 0.2643], ["H", "9b", 0.0006, 0.7625, 0.8133], ["H", "9b", 0.0257, 0.3485, 0.9976], ["H", "9b", 0.0126, 0.5474, 0.759], ["H", "9b", 0.0596, 0.5083, 0.3247], ["H", "9b", 0.0865, 0.4163, 0.7957], ["H", "9b", 0.1407, 0.3609, 0.5101], ["H", "9b", 0.1759, 0.788, 0.9308], ["C", "3a", 0, 0, 0.596], ["C", "9b", 0.0022, 0.7424, 0.923], ["C", "9b", 0.0265, 0.5474, 0.6474], ["C", "9b", 0.063, 0.9237, 0.3579], ["C", "9b", 0.0743, 0.405, 0.6836], ["C", "9b", 0.146, 0.361, 0.6231], ["O", "3a", 0, 0, 0.7159], ["O", "9b", 0.0717, 0.2277, 0.9534], ["O", "9b", 0.101, 0.5618, 0.9864], ["O", "9b", 0.1723, 0.7398, 0.6653]], "relaxed_in": "r²SCAN+rVV10", "starting_structure": "a measured one from the Crystallography Open Database"}, "ground_state": {"method": "r²SCAN+rVV10", "program": "dft", "energy_above_hull_meV_per_atom": 235, "magnetic_order": "none"}, "notes_on_the_results": {"notes": ["Without the coupling, the valence edge at the zone-boundary point k = (0.5, 0, 0.5) has three levels within 26 meV. With it, the second pair of levels there lies 24 meV lower than the first, and the third 39 meV lower. The closest fit to one threefold level has a split-off energy of 25 meV, with the reverse of the coupling's sign in p orbitals. That doesn't count as a value, since unrelated levels can fit so small an energy by chance.", "Without the coupling, the conduction edge isn't a threefold level that lies clear of the other bands, so it gets no split-off energy.", "Spins at the valence edge: the band's two branches lie 3.7 meV apart. The edge is a valley away from the k-points at which time reversal makes them meet, so it has no linear coefficient.", "Spins at the conduction edge: the band's two branches lie 8.7 meV apart. The edge lies 0.077 Å⁻¹ from Γ, where time reversal makes them meet, and 2.5 meV lower than the band there. Near Γ they part by 2αk, with a linear coefficient α of 0.06 eV Å across [0 0 1] and under 0.05 along it. The spins circle round the point at right angles to k, in Rashba's pattern. Their component along any one axis makes up at most 50% of their squared length, with each direction of k weighted by its splitting squared. Rashba's pattern makes up 100% of the spins' squared length, with the same weights."]}, "run_times": {"this_property": ["r²SCAN single point, 2 runs (52 atoms): 7 s (3×3×3 k-mesh) and 24 s (100 k-points) on 16 vCPUs.", "r²SCAN single point with band energies, 2 runs (52 atoms, 3×3×3 k-mesh): 14 s (bands at 31 k-points) and 19 s (bands at 48 k-points) on 16 vCPUs (AMD EPYC).", "r²SCAN+SOC single point with band energies (52 atoms, 3×3×3 k-mesh, with a search for the band edges over many further k-points): 2.6 min on 16 vCPUs (Intel Xeon).", "Together these used 59 vCPU-minutes."]}}